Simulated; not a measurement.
{"formula": "Li2LaYTe4", "space_group": "P2/m", "property": "band gap", "method": {"name": "HSE06, without phonons or spin–orbit coupling, but for the values that name the coupling", "program": "dft", "known_error": "In our tests on 150 semiconductors to which it gave 1 to 4 eV, HSE06 missed the measured gap by 0.3 eV on average, and was up to about 1 eV too narrow in ionic ones."}, "notes": ["The change that spin–orbit coupling makes to the gap is from HSE06 made self-consistent with it.", "In our tests on 16 gaps under 4 eV, HSE06 with the coupling was 0.2 eV narrower than measured on average, and it can be 1 eV narrower in an ionic crystal.", "Coordinates of k are in the reciprocal axes of the conventional cell."], "structure": {"cell": {"a": 7.487, "b": 4.429, "c": 7.682, "beta": 109.94}, "sites": [["Li", "1a", 0, 0, 0], ["Li", "1f", 0, 0.5, 0.5], ["La", "1e", 0.5, 0.5, 0], ["Y", "1g", 0.5, 0, 0.5], ["Te", "2m", 0.2377, 0, 0.7354], ["Te", "2n", 0.2431, 0.5, 0.2578]], "relaxed_in": "r²SCAN+rVV10", "starting_structure": "a calculated one from the Alexandria database"}, "values": {"band_gap_eV": 1.56, "gap_type": "direct", "valence_top_at": "Γ", "conduction_bottom_at": "Γ", "least_direct_gap_eV": 1.56, "band_gap_with_spin_orbit_eV": 1.3, "gap_type_with_spin_orbit": "indirect, but nearly direct", "least_direct_gap_with_spin_orbit_eV": 1.31}, "ground_state": {"method": "r²SCAN+rVV10", "program": "dft", "energy_above_hull_meV_per_atom": 23, "band_gap_eV": 1.3, "band_gap_with_spin_orbit_eV": 1.08, "magnetic_order": "none"}, "notes_on_the_results": {"notes": ["The conduction bands are as low at the zone-boundary point k = (0.5, 0.5, −0.5), to within 0.01 eV."]}, "run_times": {"this_property": ["HSE06 single point with band energies (8 atoms, 54 k-points, bands at 5 k-points): 24 s on 16 vCPUs (Intel Xeon).", "HSE06 single point (8 atoms, 16 k-points): 9 s on 16 vCPUs (Intel Xeon).", "HSE06+SOC single point (8 atoms, 16 k-points): 60 s on 16 vCPUs (Intel Xeon).", "Together these used 25 vCPU-minutes."]}}